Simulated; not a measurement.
{"formula": "Mn3Nb(PO4)4", "space_group": "P1", "property": "band gap", "method": {"name": "HSE06, without phonons or spin–orbit coupling", "program": "dft", "known_error": "In our tests on 44 magnetic insulators of 3d metals, HSE06 missed the measured gap, mostly an edge of absorption, by 0.7 eV on average, and was usually too wide."}, "notes": ["Whether the gap is direct is judged in the zone of the magnetic cell, which is twice as large as the crystal's primitive cell and folds its bands.", "HSE06 can hold up moments and open a false gap in a compound that is really a metal, as many with one d electron or a mixed valence are.", "The remaining notes are on the crystal's structure and ground state.", "r²SCAN+U can choose the wrong magnetic order, or give one to a crystal that really has none."], "caution": "The crystal's structure or ground state is in some doubt; see the notes after the results.", "values": {"band_gap_eV": 1.74, "gap_type": "indirect, but nearly direct", "least_direct_gap_eV": 1.76, "sizes_of_the_largest_moments_within_atomic_spheres_μB": {"Mn": 4.18}}, "structure": {"cell": {"a": 4.954, "b": 6.01, "c": 9.939, "alpha": 89.54, "beta": 88.68, "gamma": 89.56}, "sites": [["Mn", "1a", 0, 0, 0], ["Mn", "1a", 0.1394, 0.4854, 0.4407], ["Mn", "1a", 0.503, 0.4877, 0.947], ["Nb", "1a", 0.6326, 0.9805, 0.5071], ["P", "1a", 0.2264, 0.9862, 0.3189], ["P", "1a", 0.4768, 0.9753, 0.8244], ["P", "1a", 0.646, 0.4791, 0.6388], ["P", "1a", 0.9529, 0.4956, 0.1236], ["O", "1a", 0.2454, 0.9928, 0.1717], ["O", "1a", 0.2611, 0.4816, 0.0937], ["O", "1a", 0.3306, 0.176, 0.8851], ["O", "1a", 0.3362, 0.7682, 0.8848], ["O", "1a", 0.3493, 0.4816, 0.6138], ["O", "1a", 0.3779, 0.177, 0.3942], ["O", "1a", 0.3822, 0.79, 0.3907], ["O", "1a", 0.4153, 0.9756, 0.6646], ["O", "1a", 0.7264, 0.4797, 0.7839], ["O", "1a", 0.7779, 0.9769, 0.827], ["O", "1a", 0.7854, 0.2731, 0.5641], ["O", "1a", 0.7871, 0.6825, 0.5614], ["O", "1a", 0.8, 0.3051, 0.0514], ["O", "1a", 0.8178, 0.7048, 0.0668], ["O", "1a", 0.9228, 0.475, 0.2764], ["O", "1a", 0.9339, 0.9815, 0.3764]], "relaxed_in": "r²SCAN+U (U = 1.7 eV on Mn)", "starting_structure": "a calculated one from the Materials Project"}, "ground_state": {"method": "r²SCAN+U", "program": "dft", "energy_above_hull_meV_per_atom": 69, "band_gap_eV": 0.56, "magnetic_order": "antiferromagnetic"}, "notes_on_the_results": {"notes": ["The remaining notes are on the crystal's structure and ground state.", "The crystal's relaxation began in space group Pm with 24 atoms in the primitive cell, and didn't keep that symmetry."]}, "run_times": {"this_property": ["HSE06 single point with band energies (48 atoms, 18 k-points, bands at 6 k-points, spin-polarised): 3.5 min on 32 vCPUs (AMD EPYC)."]}}